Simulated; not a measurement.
{"formula": "Nb2W3", "space_group": "I4/mmm", "property": "relaxed structure and formation energy", "method": {"name": "r²SCAN", "program": "our DFT code", "known_error": "On alloys and other crystals with few anions or none in our tests, it missed measured formation enthalpies by 0.05 eV per atom and volumes by 1.5% on average. Its competing phases and elements may have used any of our builds. Put on one zero, their energies agreed within 0.13 meV per atom in nine of ten, but about one magnetic run in fifty ended in another state."}, "notes": ["A learned potential took the relaxation's first steps, and DFT finished it. No distortion of lower symmetry was looked for, except any that an order of spins or orbitals brings, so the crystal may be unstable against one.", "The values with spin–orbit coupling rest on a further run, with no atom moved. All the others leave it out. In our tests on six compounds, our DFT code and VASP differed by 0.01 eV per atom on average in the coupling's effect on the formation energy.", "The hull is built from a list of measured and predicted phases of these elements, in the same method. Most of those were relaxed by a learned potential and then loosely by DFT, which in a few left the potential's cell as it was.", "In our tests the cohesive energies of 22 transition metals missed by 0.4 eV per atom on average, and a compound carries its elements' errors in proportion.", "The states at the Fermi level are averaged over about 0.1 eV.", "A label such as W1 counts that element's sites, in the structure's order.", "The formation energy is relative to bcc Nb and bcc W.", "Our list of phases has no other structure of this formula, so none was compared."], "values": {"formation_energy_eV_per_atom": -0.052, "energy_above_hull_meV_per_atom": 8, "cohesive_energy_eV_per_atom": 7.41, "band_gap_eV": 0.0, "states_at_fermi_level_per_eV_per_atom": 0.47, "unenhanced_sommerfeld_coefficient_mJ_per_K2_per_mol_of_atoms": 1.11, "density_g_per_cm3": 14.72, "volume_Å3_per_atom": 16.63, "magnetic_order": "none", "formation_energy_with_spin_orbit_eV_per_atom": -0.039, "band_gap_with_spin_orbit_eV": 0.0, "states_at_fermi_level_with_spin_orbit_per_eV_per_atom": 0.45, "dimensions_of_bonding": 3, "is_polar": false, "nearest_neighbours_Å": {"W–W": 2.73, "Nb–W": 2.78}, "neighbours": {"Nb": "9 W (4 at 2.78, 4 at 2.81 and 1 at 3.18 Å) and 5 Nb (4 at 3.21 and 1 at 3.22 Å)", "W1": "8 Nb at 2.78 Å and 6 W (4 at 3.21 and 2 at 3.27 Å)", "W2": "9 W (4 at 2.73, 4 at 3.21 and 1 at 3.27 Å) and 5 Nb (4 at 2.81 and 1 at 3.18 Å)"}, "lowest_mixture_of_other_formulas": [{"formula": "NbW", "space_group": "Fd-3m", "share_of_atoms": 0.6, "formation_energy_eV_per_atom": -0.058, "structure_is_from": "OQMD"}, {"formula": "NbW3", "space_group": "Fm-3m", "share_of_atoms": 0.4, "formation_energy_eV_per_atom": -0.062, "structure_is_by_analogy": true}], "energy_above_that_mixture_meV_per_atom": 8}, "structure": {"cell": {"a": 3.211, "c": 16.133}, "sites": [["Nb", "4e", 0, 0, 0.4002], ["W", "2a", 0, 0, 0], ["W", "4e", 0, 0, 0.2028]], "relaxed_in": "r²SCAN", "before_relaxation": {"source": "a calculated one from the Alexandria database", "space_group": "I4/mmm", "cell": {"a": 3.227, "c": 16.193}, "sites": [["Nb", "4e", 0, 0, 0.4002], ["W", "2a", 0, 0, 0], ["W", "4e", 0, 0, 0.2027]]}}, "notes_on_the_results": {"notes": ["The relaxed crystal is itself among the listed phases, one from Alexandria.", "No lower state came from starting with parallel or opposed spins."]}, "run_times": {"relaxation_and_ground_state": ["The learned potential PET-MAD, first guess at the structure, which DFT may not use (5 atoms): 10 s on 4 vCPUs (Intel Xeon).", "Our DFT code, r²SCAN single point, 10 runs: from 4 s (5 atoms, 100 k-points, spin-polarised) to 20 s (10 atoms, 256 k-points, spin-polarised, light settings) on 4 vCPUs, summing to 96 s.", "Our DFT code, r²SCAN relaxation, 2 runs (5 atoms): 16 s (512 k-points, 6 steps) and 17 s (1,125 k-points, 4 steps) on 4 vCPUs (Intel Xeon).", "Our DFT code, r²SCAN single point with band energies (5 atoms, 576 k-points, bands at 255 k-points): 45 s on 4 vCPUs (AMD EPYC 7R43).", "Our DFT code, r²SCAN single point with density of states (5 atoms, 243 k-points, 1,944-point k-mesh for the density of states): 6 s on 4 vCPUs (AMD EPYC 9R45).", "Our DFT code, r²SCAN+SOC single point with density of states (5 atoms, 243 k-points, 1,944-point k-mesh for the density of states): 16 s on 4 vCPUs (Intel Xeon 6975P-C).", "Together these used 14 vCPU-minutes."]}}